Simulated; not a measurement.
{"property": "XPS core-level shifts at a defect", "host": "4H-SiC", "formula": "SiC", "space_group": "P6_3mc", "defect": "an interstitial C", "symbol": "C_i(-2)", "charge": -2, "series": ["Core-level shifts of the host's atoms around native defects in 4H-SiC"], "method": "Every value is calculated by DFT, and not measured, in the plane-wave PAW program VASP 6.6.1. The cell has 160 sites, on a lattice from r²SCAN in our DFT code, with one mean-value k-point, a cutoff of 410 eV and the PAW files C and Si_GW. The start is the lowest state of this charge in an earlier search of many sites, shapes and spins, in r²SCAN and HSE06. Its relaxation is in the meta-GGA r²SCAN, as a closed shell. That state's bonds, charges and core levels are used to choose at most three atoms, within 5.5 Å of the defect. On that structure, r²SCAN, the screened hybrid HSE06 and the GGA PBEsol give each one's binding energy as the difference of two total energies (ΔSCF), without and with a whole core hole. Its electron leaves the cell, the valence electrons relax, and the atoms and the other core electrons are held. The hole has no spin, and there is no spin–orbit coupling. Such an energy holds a constant of the PAW file, so only its shift is given, from a reference in the same supercell. Our own code aligns each cell with the perfect one by its far atoms' core levels, and takes out the potential of a charged defect's images, as Kumagai and Oba's point charges (Phys. Rev. B 89, 195205) in the crystal's calculated static permittivity. Bader charges are from critic2, with the smooth valence density summed in the whole density's basins, so they can differ from all-electron ones. The warm-ups start from neutral atoms' density, which in a charged cell draws a harmless warning from VASP's mixer (BRMIX).", "definitions": "A positive shift is to a higher binding energy. It's that between two peaks of one sample, with one Fermi level, in the limit of few defects. A defect that moves the Fermi level also moves all the peaks together, which isn't counted. A charged defect's own potential is counted, with no screening by free carriers or by a nearby defect of the other sign. The initial-state part is from the Kohn–Sham core level in the ground state, and the screening part is the rest, which is negative where the electrons screen the hole better than at the reference. The final state is the one that an SCF with a closed shell reached, and there are no satellites, widths or intensities. Few atoms lie beside a dilute defect, so a shift doesn't show that its peak could be seen. A small v is a vacancy.", "lab_check": "This method missed its lab check, whose mark was a mean miss of 25%. On 36 shifts of a host's atom with one or two known bonds changed, r²SCAN's mean miss was 0.63 eV, or 56% of the measured shifts' mean size (59% in HSE06 and 52% in PBEsol). Of the 34 that were measured at 0.3 eV or more, it gave 33 the right sign and 1 almost no shift, but it gave the smaller shift of Si–H in silicon the wrong sign. All are lines of O, C, Si, Ge or As, so no metal's line was checked, and none was measured at a lone defect in a bulk crystal. They are of the same bond at a surface, at an interface or in a film, where its strain, screening and charge differ. Our shift was too large in 13 of the 14 where our defect was charged (mostly O–H), and too small in 15 of the 22 where it was neutral. On 6 shifts between two forms of a guest, mostly in heavily doped or implanted samples, r²SCAN's mean miss was 2.55 eV (89%), with every sign right. Most of that miss is from two shifts in SiO₂ between forms of opposite charge, which it made about 2.5 times too large.", "known_error": "In our tests in r²SCAN, a cell about twice as large moved 35 shifts at 16 charged defects by a mean 0.02 eV (1.5% of their mean size) and at most 0.08, and 12 shifts at 6 neutral ones by a mean 0.04 eV (6%) and at most 0.15, at a deep defect in silicon. A cutoff of 600 eV with harder PAW files for the light elements moved 20 shifts by a mean 0.01 eV (0.7%). Like atoms' core levels in the perfect cells differ by up to 0.04 eV, and mostly by under 0.01, so a shift of under 0.1 eV means little. Searching 61 defects again, with three times the random moves, found a lower state at 7 of their 183 stable charges (4%).", "notes": ["In our tests on a few gas molecules, the frozen core of this PAW file for Si made Si 2p shifts about 10% larger than all-electron ΔSCF's in PySCF with bonds to F or Cl, and about 20% with bonds to O."], "lines": [{"line": "C 1s", "atom": "C1", "which": "part of the defect itself, on no site of C's own or sharing one", "neighbours_in_r²SCAN": "1 C at 1.47 Å and 4 Si at 1.70 to 2.24 Å", "Bader_charge_in_r²SCAN_e": -1.92, "against": "the mean line of C's sites in the perfect crystal", "shift_eV": {"r²SCAN": -2.61, "HSE06": -2.71, "PBEsol": -2.38}, "agreement_between_methods": "The three methods agree on the sign. They span 0.33 eV, or 13% of their mean size.", "parts_in_r²SCAN_eV": {"initial_state": -2.31, "screening": -0.3}, "alignment_and_images_included_in_r²SCAN_eV": -0.62, "reference_sites_in_r²SCAN": [{"share": 0.5, "neighbours": "4 Si at 1.88 to 1.90 Å", "Bader_charge_e": -2.73, "shift_from_the_mean_eV": -0.03}, {"share": 0.5, "neighbours": "4 Si at 1.89 Å", "Bader_charge_e": -2.73, "shift_from_the_mean_eV": 0.03}]}, {"line": "Si 2p", "atom": "Si5", "which": "the Si whose bonds the defect changes most, or one of several such, which is on or near a site of its own, 2.0 Å from the nearest part of the defect", "neighbours_in_r²SCAN": "5 C at 1.84 to 1.97 Å", "Bader_charge_in_r²SCAN_e": 2.79, "against": "the line of Si on the same kind of site in the perfect crystal", "shift_eV": {"r²SCAN": -1.11, "HSE06": -1.13, "PBEsol": -1.05}, "shift_from_the_mean_line_of_all_its_sites_eV": {"r²SCAN": -1.09, "HSE06": -1.11, "PBEsol": -1.02}, "agreement_between_methods": "The three methods agree on the sign. They span 0.08 eV, or 7% of their mean size.", "parts_in_r²SCAN_eV": {"initial_state": -1.0, "screening": -0.11}, "alignment_and_images_included_in_r²SCAN_eV": -0.61, "reference_sites_in_r²SCAN": [{"share": 0.5, "neighbours": "4 C at 1.88 to 1.89 Å", "Bader_charge_e": 2.74, "shift_from_the_mean_eV": -0.02}, {"is_this_atom's": true, "share": 0.5, "neighbours": "4 C at 1.89 to 1.90 Å", "Bader_charge_e": 2.73, "shift_from_the_mean_eV": 0.02}]}, {"line": "Si 2p", "atom": "Si3", "which": "of the Si at and around the defect, the one with the largest initial-state shift, which is on or near a site of its own, 1.7 Å from the nearest part of the defect", "neighbours_in_r²SCAN": "4 C at 1.70 to 1.89 Å", "Bader_charge_in_r²SCAN_e": 2.74, "against": "the line of Si on the same kind of site in the perfect crystal", "shift_eV": {"r²SCAN": -2.0, "HSE06": -2.03, "PBEsol": -1.88}, "shift_from_the_mean_line_of_all_its_sites_eV": {"r²SCAN": -1.98, "HSE06": -2.01, "PBEsol": -1.86}, "agreement_between_methods": "The three methods agree on the sign. They span 0.15 eV, or 8% of their mean size.", "parts_in_r²SCAN_eV": {"initial_state": -1.92, "screening": -0.08}, "alignment_and_images_included_in_r²SCAN_eV": -0.61, "reference_sites_in_r²SCAN": [{"share": 0.5, "neighbours": "4 C at 1.88 to 1.89 Å", "Bader_charge_e": 2.74, "shift_from_the_mean_eV": -0.02}, {"is_this_atom's": true, "share": 0.5, "neighbours": "4 C at 1.89 to 1.90 Å", "Bader_charge_e": 2.73, "shift_from_the_mean_eV": 0.02}]}], "structure_in_r²SCAN": {"shape": "One C lies 0.98 Å from a 4-fold site of C, with 1 C at 1.47 Å and 4 Si at 1.70 to 2.24 Å. Of the host's other atoms, these have drawn apart: C–Si from 1.89 to 2.84 Å. The site of C that holds C and C is of kind 2 of 2, which has 4 Si at 1.89 Å in the perfect crystal.", "largest_force_eV_per_Å": 0.02, "triplet_above_the_closed_shell_at_this_structure_and_k_point_eV": 1.41, "nearest_and_most_shifted_atoms": {"columns": "atom, x, y and z (Å from the defect's middle), Bader charge (e), and initial-state shift (eV; C 1s and Si 2p) from its own site in the perfect crystal, or for one of the defect's own atoms from its reference", "rows": ["C1 0.000 0.000 0.000 -1.92 -2.31", "C2 0.901 -0.333 -1.115 -2.10 -1.73", "Si3 -1.419 0.928 -0.071 +2.74 -1.92", "Si4 0.366 -0.086 1.885 +2.69 -1.07", "Si5 0.476 -1.896 -0.233 +2.79 -1.00", "Si6 2.095 0.731 -0.275 +2.77 -1.01", "C7 -1.312 0.890 1.816 -2.72 -1.44", "C8 0.485 -1.983 1.676 -2.73 -1.30", "C9 2.064 0.774 1.632 -2.73 -1.08", "Si10 0.519 -0.153 -2.839 +2.75 -1.12", "C11 -2.766 -0.083 -0.876 -2.77 -0.87", "C12 -1.163 2.597 -0.870 -2.77 -0.80", "C13 -1.091 -2.760 -0.873 -2.74 -0.66", "Si14 -2.609 -1.844 -0.219 +2.72 -0.60", "C15 1.973 2.526 -0.870 -2.74 -0.60", "Si16 0.421 3.388 -0.221 +2.71 -0.55", "C17 2.028 -2.851 -0.856 -2.73 -1.11"]}, "primitive_cell_Å": ["3.0779 0.0000 0.0000", "-1.5390 2.6655 0.0000", "0.0000 0.0000 10.0772"], "supercell_matrix": [[0, 4, 0], [2, -1, -1], [-5, -2, 0]], "nearest_image_Å": 12.3}, "run_times": ["r²SCAN relaxation in VASP, with core levels and a triplet's single point (161 atoms): 810 s on 16 vCPUs (AMD EPYC).", "r²SCAN relaxation of the perfect cell in VASP, with core levels and Bader charges (160 atoms): 369 s on 16 vCPUs (AMD EPYC).", "r²SCAN single point in VASP, and its Bader charges in critic2, 2 runs (160 to 161 atoms): 144 to 228 s each on 16 vCPUs (AMD EPYC, Intel Xeon).", "r²SCAN single points without a core hole and with each, in VASP, from a semilocal warm-up, 3 runs (160 to 161 atoms): 379 to 752 s each on 16 vCPUs (AMD EPYC).", "HSE06 single point without a core hole, in VASP, from a semilocal warm-up, 2 runs (160 to 161 atoms): 499 to 651 s each on 16 vCPUs (AMD EPYC, Intel Xeon).", "HSE06 single point with a core hole, in VASP, from a semilocal warm-up, 7 runs (160 to 161 atoms): 397 to 755 s each on 16 vCPUs (AMD EPYC, Intel Xeon).", "PBEsol single points without a core hole and with each, in VASP, from a semilocal warm-up, 3 runs (160 to 161 atoms): 171 to 249 s each on 16 vCPUs (AMD EPYC).", "PBEsol single point without a core hole, in VASP, from a semilocal warm-up (160 atoms): 72 s on 16 vCPUs (AMD EPYC)."]}